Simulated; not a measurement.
{"material": "amorphous Sn₆₀In₄₀ oxide", "nominal_atomic_percent": {"In": 14.29, "O": 64.29, "Sn": 21.43}, "how_its_cells_were_made": "The learned potential PET-MAD-S 1.6 cooled 6 melts of about 98 atoms (starting temperature 3300 to 3700 K) at 73 to 240 K/ps, with its pressure corrected to DFT's, to 45% of their starting temperature, and then to 300 K in a few ps. VASP, in r²SCAN+rVV10 without spin, then relaxed each glass's atoms and volume at 0 K. Springs kept the hot anions from pairing. So fast a quench leaves more disorder than a real glass has, and the composition may really crystallise or unmix.", "cell": "Number 6 of 6. One cell's values scatter about the glass's.", "atoms_in_the_cell": {"In": 14, "O": 63, "Sn": 21}, "structure": {"method": "A learned potential's quench, last relaxed in r²SCAN+rVV10 by our DFT code.", "cubic_cell_side_angstrom": 10.775, "positions_angstrom": {"In": [[7.7, 4.78, 0.65], [1.82, 0.2, 6.59], [1.83, 2.19, 10.71], [4.79, 3.22, 10.0], [7.72, 7.86, 3.24], [2.04, 0.24, 2.8], [9.8, 9.95, 5.38], [4.51, 8.95, 0.78], [10.39, 3.2, 5.95], [7.66, 4.62, 3.93], [4.55, 5.64, 6.07], [1.52, 6.93, 8.21], [7.44, 1.25, 5.0], [2.71, 5.87, 0.53]], "O": [[5.78, 8.49, 2.42], [0.92, 7.41, 6.28], [8.92, 7.94, 5.91], [3.6, 2.72, 0.9], [6.0, 5.6, 4.65], [6.48, 2.72, 3.37], [8.0, 10.45, 6.28], [9.01, 1.2, 1.59], [2.91, 2.2, 3.75], [7.19, 0.03, 3.31], [9.2, 6.31, 3.48], [9.91, 9.47, 10.3], [6.8, 2.58, 6.43], [0.22, 3.77, 4.02], [1.4, 2.25, 6.56], [0.47, 4.66, 7.47], [4.17, 3.37, 6.5], [8.9, 7.92, 1.31], [0.02, 2.82, 9.85], [1.03, 1.97, 1.92], [1.09, 10.1, 4.76], [4.91, 10.34, 10.03], [7.29, 10.31, 0.6], [4.61, 5.24, 10.62], [1.07, 0.47, 9.79], [1.54, 5.39, 9.7], [2.07, 8.78, 9.07], [3.48, 0.58, 7.76], [8.28, 1.11, 9.33], [9.5, 1.64, 4.53], [1.09, 7.52, 0.67], [9.33, 2.4, 7.48], [10.68, 10.59, 7.29], [6.37, 8.54, 4.85], [8.48, 4.18, 9.49], [3.39, 5.77, 7.8], [2.35, 4.9, 5.47], [6.47, 2.9, 0.6], [10.09, 6.74, 8.73], [0.42, 10.05, 1.81], [0.78, 7.22, 3.79], [9.22, 9.29, 3.46], [4.49, 7.85, 9.6], [2.82, 10.17, 0.94], [2.93, 2.98, 9.07], [1.38, 5.09, 2.02], [3.38, 9.62, 3.7], [5.99, 4.31, 8.54], [5.97, 6.97, 7.25], [3.03, 9.06, 6.56], [5.25, 0.72, 5.16], [8.72, 3.81, 2.31], [5.9, 1.69, 8.76], [6.8, 5.92, 2.27], [3.7, 7.21, 1.69], [3.79, 7.02, 4.58], [9.02, 4.84, 5.65], [9.72, 5.65, 0.44], [7.2, 6.53, 10.22], [5.76, 9.94, 7.57], [4.99, 0.68, 2.19], [4.02, 4.58, 2.93], [7.76, 8.82, 8.74]], "Sn": [[4.97, 6.44, 3.02], [6.97, 1.28, 1.71], [10.08, 2.47, 2.74], [5.53, 6.22, 9.09], [5.35, 10.0, 3.81], [3.94, 9.42, 8.38], [7.54, 2.93, 8.28], [4.55, 2.62, 2.67], [2.24, 8.26, 4.85], [8.88, 7.66, 10.01], [4.97, 1.63, 6.91], [9.24, 9.95, 1.53], [10.68, 6.6, 2.0], [10.42, 4.77, 9.41], [7.12, 8.61, 6.72], [2.4, 3.88, 7.35], [1.18, 9.44, 0.01], [10.21, 1.09, 8.78], [2.14, 4.14, 3.67], [6.79, 10.53, 9.35], [10.17, 6.5, 5.32]]}}, "density": {"method": "The volume that VASP's r²SCAN+rVV10 gave after the learned potential's quench.", "known_error": "It was 4% from the measured density (root mean square) in 45 oxide glasses and dense films.", "g_per_cm3": 6.78}, "thermal_conductivity": {"method": "Calculated by the harmonic theory of Allen and Feldman, in r²SCAN+rVV10 without spin, by our plane-wave PAW DFT code. That relaxed the cell's atoms again at its volume, to 0.003 eV/Å, and found its force constants by perturbation theory, at 500 eV and Γ. They were interpolated to 4×4×4 wavevectors, with the long-ranged forces of the Born charges. A mode's diffusivity sums its couplings to the others by the heat flux, and we gave that sum's delta function a Gaussian's standard deviation of 1.1 meV, which is four spacings of the lower half of the modes. The modes have Bose–Einstein statistics, and the structure is frozen at every temperature. Anharmonicity, the long free paths of sound waves, any electrons' heat and a film's interfaces are left out.", "known_error": "It usually reads low, and it failed its check on films. For about 55 bulk oxide glasses at room temperature, it gave a median 0.8 of the measured value, and 0.65 to 1.1 for eight in ten. About a quarter of those were measured as diffusivities, which we multiplied by our own heat capacities. For 19 oxide and nitride films the median was 0.8 too, but that range was 0.5 to 1.6, and it predicted the changes between one laboratory's films no better than assuming none. In–Zn and In–Ga–Zn oxides read 0.45 to 0.75, and no oxide of Hf or Zr could be checked. Other temperatures are nearly unchecked, and the cold values can be much lower still, as Si₃N₄'s was at 100 K.", "at_300_k_w_per_m_k": 0.821, "along_x_y_and_z_at_300_k_w_per_m_k": [0.895, 0.766, 0.801], "by_temperature_w_per_m_k": {"100 K": 0.443, "150 K": 0.59, "200 K": 0.695, "250 K": 0.769, "300 K": 0.821, "400 K": 0.885, "500 K": 0.92, "600 K": 0.941}}, "dielectric_response": {"method": "Perturbation theory in r²SCAN+rVV10 by our DFT code, on a shifted 2×2×2 mesh, with the ions' part from the harmonic modes at Γ. One soft mode can dominate that part in a cell.", "known_error": "These weren't themselves checked against measurements. In 356 oxide cells both constants were a median 2% above those of a method in VASP, whose static constant erred by about 25% against measured oxides. That one was 1.6 to 1.8 times too high for five of nine films with much La or Zr, and only 0.4 to 0.6 of the four highest measured constants, those of Nb₂O₅, SrTa₂O₆, LaLuO₃ and a bismuth borate.", "electronic_dielectric_constant": 4.43, "static_dielectric_constant": 14.8, "mean_born_charges_e": {"In": 3.36, "O": -2.11, "Sn": 4.1}}, "notes_on_the_results": {"remarks": ["1 of the 6 melts showed Bragg peaks at first, and ended amorphous only when cooled again, faster."]}, "run_times": ["r²SCAN+rVV10 relaxation, perturbation theory with a field and Allen–Feldman sums in our DFT code (98 atoms): 551 s on 16 vCPUs (AMD EPYC)."]}